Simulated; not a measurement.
{"formula": "Cs3Rb2PuF9", "space_group": "P-3m1", "property": "electric field gradients and quadrupole couplings", "method": {"name": "r²SCAN+U (U = 1 eV on Pu)", "program": "dft", "known_error": "In our tests on 74 crystals, none a known magnet or with a U, 83 quadrupole couplings lay typically 10% from the measured ones, but small ones can be far off, and in four salts with nearly degenerate d orbitals Fe's Mössbauer splittings were mostly 1.6 to 3 times too large."}, "notes": ["The gradients are for atoms at rest. Vzz is the tensor's principal value of largest size. A coupling is the size of eQVzz/h, for the isotope's tabulated quadrupole moment Q (Stone, IAEA, INDC(NDS)-0833, 2021). A site's number counts its element's sites in the structure's order.", "Spin–orbit coupling is left out, which can move the gradients at and beside Pu. In our tests it moved some heavy elements' by next to nothing, and Bi's in Bi₂Se₃ by over half.", "The gradients are those of the magnetic state, whose order, uneven filling of the orbitals or slight distortion can give a site a gradient or an asymmetry that the structure's symmetry forbids. Where it makes a site's atoms differ, the largest is given. An NQR line leaves out the hyperfine field of that order, which would split it.", "The remaining notes are on the crystal's structure and ground state.", "r²SCAN+U can choose the wrong magnetic order, or give one to a crystal that really has none."], "caution": "Some of these results are doubtful; see the notes after them.", "values": {"sites": {"Cs1": {"Vzz_1e21_V_per_m2": 2.75, "asymmetry": 0.0, "isotope": "133Cs", "quadrupole_coupling_size_MHz": 0.228, "highest_NQR_line_MHz": 0.049}, "Cs2": {"Vzz_1e21_V_per_m2": -3.66, "asymmetry": 0.0, "isotope": "133Cs", "quadrupole_coupling_size_MHz": 0.303, "highest_NQR_line_MHz": 0.065}, "Rb": {"Vzz_1e21_V_per_m2": -0.033, "asymmetry": 0.0, "Vzz_axis": "along c", "isotope": "87Rb", "quadrupole_coupling_size_MHz": 0.107, "highest_NQR_line_MHz": 0.053}, "Pu": {"Vzz_1e21_V_per_m2": null}, "F1": {"Vzz_1e21_V_per_m2": -1.65, "asymmetry": 0.94}, "F2": {"Vzz_1e21_V_per_m2": 2.76, "asymmetry": 0.03}}}, "structure": {"cell": {"a": 7.06, "c": 8.794}, "sites": [["Cs", "1a", 0, 0, 0], ["Cs", "2d", "1/3", "2/3", 0.2278], ["Rb", "2d", "1/3", "2/3", 0.8041], ["Pu", "1b", 0, 0, 0.5], ["F", "3e", 0.5, 0, 0], ["F", "6i", 0.1377, 0.8623, 0.6536]], "relaxed_in": "r²SCAN+U (U = 1 eV on Pu)", "starting_structure": "a calculated one from the Alexandria database"}, "ground_state": {"method": "r²SCAN+U", "program": "dft", "energy_above_hull_meV_per_atom": 55, "magnetic_order": "ferromagnetic", "kind_of_order_is_decided_in_this_method": false}, "notes_on_the_results": {"notes": ["In 10²¹ V/m², Vzz comes out as −58.2 (asymmetry 0.00) at Pu. That isn't given as a value, since the f shell may be partly filled, and this calculation can't be relied on for which of its orbitals are filled.", "Where the asymmetry is near 1, Vzz's sign and axis say little.", "The remaining notes are on the crystal's structure and ground state.", "The ground state's moments on plutonium are the spins alone, without the orbital moments that spin–orbit coupling brings. The real moments on plutonium, and their order, may be quite different, or they may vanish.", "The magnetic order is undecided, since the lowest states are too close to rank with confidence. The spins lie 7.1 Å or more apart and hardly couple, so they would be paramagnetic at all but the lowest temperatures.", "The electrons with a U may settle in several states, and this is the lowest that a search found in this cell."]}, "run_times": {"this_property": ["r²SCAN+U single point with electric field gradients (15 atoms, 144 k-points, spin-polarised): 25 s on 16 vCPUs (Intel Xeon)."]}}